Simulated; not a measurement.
{"formula": "K3Au3Sb2", "space_group": "R-3m", "property": "point defect", "of": {"defect": "interstitial K"}, "method": {"name": "r²SCAN+rVV10 supercell at one k-point, searched from several starting structures in PBEsol, corrected for its size, and set against HSE06's band edges", "program": "VASP 6.6.1, with our DFT code for the band edges and the permittivity, and pydefect 0.10.1 for the correction"}, "notes": ["Charges from +1 to −1 were calculated, in a supercell of 48 atoms whose images lie 11.8 Å apart. There, at one mean-value k-point, away from Γ, VASP relaxed seven defect structures with PBEsol, and then, with r²SCAN+rVV10, the best at each charge that the defect held. A relaxation stops, often at its first step in the second functional, once it is predicted to gain under 4 meV more in the first or 8 meV in the second, and that gain is counted. One that runs out of steps may have up to 50 meV left. The size correction (after Kumagai and Oba) uses a static permittivity of 14.5 to 17.2 by axis.", "Only its likeliest places were calculated, so a lower one may have been missed. Only the nearest neighbours are listed, so longer bonds may be left out.", "The remaining notes are on the crystal's structure and ground state.", "Without spin–orbit coupling, a narrow gap in r²SCAN+rVV10 of a compound of Sb, Te, Hg or Tl can be too wide as well as too narrow.", "With spin–orbit coupling a gap in r²SCAN+rVV10 is usually too narrow, so it needn't be nearer the real one than the gap without."], "caution": "Some of these results are doubtful; see the notes after them.", "values": {"host_band_gap_eV": 1.39, "stable_charges": [1, 0], "transition_levels": [{"charges": "+1/0", "above_valence_band_eV": 1.38, "below_conduction_band_eV": 0.01, "kind": "shallow donor"}], "formation_energy_with_fermi_level_at_valence_band_top_eV": {"+1": 0.11, "0": 1.49}, "formation_energy_with_fermi_level_in_mid_gap_eV": 0.81, "growth_for_these_energies": {"favours_the_defect": "most", "chemical_potentials_from_elements_at_0_K_eV": {"K": -0.71}, "in_equilibrium_with": ["solid KAu₅ from the Materials Project", "solid K₂AuSb from the Materials Project"]}, "opposite_growth": {"chemical_potentials_from_elements_at_0_K_eV": {"K": -1.17}, "in_equilibrium_with": ["solid K₂Au₃Sb₂ (structure by analogy)"], "adds_to_formation_energy_eV": 0.46}}, "structure": {"cell": {"a": 6.154, "c": 21.542}, "sites": [["K", "3a", 0, 0, 0], ["K", "6c", 0, 0, 0.4204], ["Au", "9d", 0.5, 0, 0.5], ["Sb", "6c", 0, 0, 0.2599]], "relaxed_in": "r²SCAN+rVV10", "starting_structure": "a measured one from the Crystallography Open Database"}, "ground_state": {"method": "r²SCAN+rVV10", "program": "our DFT code", "energy_above_hull_meV_per_atom": 0, "magnetic_order": "none"}, "notes_on_the_results": {"notes": ["Aligned by the mean electrostatic potential, HSE06's valence-band top lies 0.21 eV below r²SCAN+rVV10's, and its conduction-band bottom 0.06 eV above r²SCAN+rVV10's, whose gap is 1.12 eV with the supercell's settings. These values leave out spin–orbit coupling, which narrows the ground state's gap by 0.31 eV. Unless it is said below, a deep level stays put while those edges move, so its depth changes by that edge's shift.", "The level (+1/0) is shallow: no deeper state of its electron was found by a search that began in PBEsol, and a hydrogen-like model with a calculated band mass of 0.22 free-electron masses binds it by roughly 0.013 eV.", "At a charge of +1, it has 4 K at 3.04 to 3.67 Å, 3 Au at 3.16 Å and 3 Sb at 3.56 Å, and one K atom has moved 1.5 Å away from it.", "From its element at 0 K, whatever else that would form, it costs 0.71 eV less.", "With the Fermi level at the valence-band top, the formation energy is 3.50 eV at a charge of −1. By these runs that charge is never stable, and in a larger cell the defect may not keep it."], "on_the_method": {"known_error": "This sort of defect wasn't checked systematically, but donors' levels deeper than 0.1 eV were 0.4 eV from measured ones on average, and anion vacancies' 0.6 eV; formation energies were 0.5 eV off for Schottky and Frenkel pairs, nearly all in halides, and a like calculation of neutral oxygen vacancies was 0.8 eV off."}}, "run_times": {"this_property": ["Our DFT code, r²SCAN single point, 2 runs (8 atoms): 7 s (50 k-points) and 10 s (196 k-points) on 4 vCPUs (AMD EPYC).", "Our DFT code, r²SCAN single point with band energies, 2 runs (8 atoms, 50 k-points): 9 s (bands at 26 k-points) and 13 s (bands at 48 k-points) on 4 vCPUs (AMD EPYC).", "Our DFT code, HSE06 single point with band energies (8 atoms, 108 k-points, bands at 2 k-points): 86 s on 16 vCPUs (Intel Xeon).", "Our DFT code, r²SCAN single point with band energies (8 atoms, 108 k-points, bands at 4 k-points): 8 s on 4 vCPUs (Intel Xeon).", "Our DFT code, r²SCAN DFPT Γ-point phonons, permittivity and Born charges with their ground state (8 atoms, 108 k-points, 7×7×7 k-mesh for the density and further k-points of its own for the field's response): 2.6 min on 16 vCPUs (Intel Xeon).", "pydefect, finite-size charge corrections, 7 runs: 2 to 3 s each on 4 vCPUs, summing to 18 s.", "Its runs, timed or not, include those on the perfect crystal, and any on an element, but not those behind its hull of competing phases."]}}